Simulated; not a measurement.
{"formula": "MgB12C2", "space_group": "C2/c", "property": "electric field gradients and quadrupole couplings", "method": {"name": "r²SCAN", "program": "dft", "known_error": "In our tests on 74 crystals, 83 quadrupole couplings of various elements lay typically 10% from the measured ones, and within 25% four times in five, though small ones can be far off."}, "notes": ["The gradients are for atoms at rest. Vzz is the tensor's principal value of largest size. A coupling is the size of eQVzz/h, for the isotope's tabulated quadrupole moment Q (Stone, IAEA, INDC(NDS)-0833, 2021). A site's number counts its element's sites in the structure's order.", "The remaining notes are on the crystal's structure and ground state.", "The gap in r²SCAN is typically 20 to 30% too narrow, by our tests."], "caution": "Some of these results are doubtful; see the notes after them.", "structure": {"cell": {"a": 7.243, "b": 8.759, "c": 7.239, "beta": 105.33}, "sites": [["Mg", "4e", 0, 0.1672, 0.25], ["B", "8f", 0.0752, 0.2529, 0.9786], ["B", "8f", 0.103, 0.083, 0.8523], ["B", "8f", 0.1026, 0.4239, 0.8534], ["B", "8f", 0.1303, 0.3611, 0.6201], ["B", "8f", 0.1312, 0.1442, 0.6184], ["B", "8f", 0.2283, 0.2504, 0.8254], ["C", "8f", 0.2471, 0.0406, 0.4977]], "relaxed_in": "r²SCAN", "starting_structure": "a calculated one from the Open Quantum Materials Database"}, "values": {"sites": {"Mg": {"Vzz_1e21_V_per_m2": -2.27, "asymmetry": 0.1, "isotope": "25Mg", "quadrupole_coupling_size_MHz": 10.9, "highest_NQR_line_MHz": 3.27}, "B1": {"Vzz_1e21_V_per_m2": -0.65, "asymmetry": 0.48, "Vzz_axis": "towards a neighbouring B", "isotope": "11B", "quadrupole_coupling_size_MHz": 0.638, "highest_NQR_line_MHz": 0.331}, "B2": {"Vzz_1e21_V_per_m2": -0.62, "asymmetry": 0.85, "Vzz_axis": "towards a neighbouring C", "isotope": "11B", "quadrupole_coupling_size_MHz": 0.61, "highest_NQR_line_MHz": 0.34}, "B3": {"Vzz_1e21_V_per_m2": -0.75, "asymmetry": 0.41, "Vzz_axis": "at 14° to its shortest bond (to C)", "isotope": "11B", "quadrupole_coupling_size_MHz": 0.732, "highest_NQR_line_MHz": 0.376}, "B4": {"Vzz_1e21_V_per_m2": -0.91, "asymmetry": 0.95, "Vzz_axis": "towards a neighbouring C", "isotope": "11B", "quadrupole_coupling_size_MHz": 0.895, "highest_NQR_line_MHz": 0.51}, "B5": {"Vzz_1e21_V_per_m2": 0.99, "asymmetry": 0.87, "Vzz_axis": "at 89° to its shortest bond (to C)", "isotope": "11B", "quadrupole_coupling_size_MHz": 0.973, "highest_NQR_line_MHz": 0.544}, "B6": {"Vzz_1e21_V_per_m2": -0.64, "asymmetry": 0.22, "Vzz_axis": "towards a neighbouring B", "isotope": "11B", "quadrupole_coupling_size_MHz": 0.625, "highest_NQR_line_MHz": 0.315}, "C": {"Vzz_1e21_V_per_m2": 0.7, "asymmetry": 0.47}}}, "ground_state": {"method": "r²SCAN", "program": "dft", "energy_above_hull_meV_per_atom": 0, "magnetic_order": "none"}, "notes_on_the_results": {"notes": ["By Löwdin's projections, B3's p orbital along the axis of Vzz holds 0.80 electrons, and the two across it 0.72 each on average; B4's p orbital along the axis of Vzz holds 0.83 electrons, and the two across it 0.75 each on average; B5's p orbital along the axis of Vzz holds 0.71 electrons, and the two across it 0.82 each on average. These counts move charge from anions to cations, so they compare only between sites with like neighbours, and to about 0.03 electron. In our tests an imbalance of under 0.2 electron followed the gradient poorly.", "Where the asymmetry is near 1, Vzz's sign and axis say little."]}, "run_times": {"this_property": ["r²SCAN single point with electric field gradients (30 atoms, 180 k-points): 7 s on 16 vCPUs (AMD EPYC).", "r²SCAN single point (30 atoms, 180 k-points): 8 s on 16 vCPUs (AMD EPYC).", "Together these used 4.0 vCPU-minutes."]}}